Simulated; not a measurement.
{"formula": "Cs2TeI6", "space_group": "Fm-3m", "property": "electronic permittivity and Born charges", "method": {"name": "HSE06 perturbation theory, with the ions held, on the structure from r²SCAN+rVV10", "program": "dft", "known_error": "In our tests of HSE06 on 19 crystals without moments, the electronic permittivity was typically 2% from the measured one, and at worst 35% too low."}, "notes": ["The indices and the reflectance, at normal incidence, hold well below the gap and above the vibrations, and the polarisability is by Clausius and Mossotti's relation.", "Tensors have x along a and y in the plane of a and b, and a Born tensor is that of the atom at its site's listed position, with a row for each direction of the field.", "The structure's stability wasn't tested in HSE06.", "The values leave out spin–orbit coupling.", "The remaining notes are on the crystal's structure and ground state.", "The gap of a halide in r²SCAN+rVV10 is typically 25 to 35% too narrow, by our tests.", "With spin–orbit coupling a gap in r²SCAN+rVV10 is usually too narrow, so it needn't be nearer the real one than the gap without."], "caution": "Some of these results are doubtful; see the notes after them.", "values": {"electronic_permittivity": 5.09, "refractive_index": 2.26, "principal_refractive_indices": [2.257, 2.257, 2.257], "birefringence": 0.0, "reflectance_below_the_gap": 0.149, "electronic_polarisability_Å3_per_formula_unit": 54.9, "electronic_permittivity_tensor": [[5.09, 0, 0], [0, 5.09, 0], [0, 0, 5.09]], "born_charges_e": [{"site": "Cs", "mean": 1.36}, {"site": "Te", "mean": 4.65}, {"site": "I", "mean": -1.23, "tensor": [[-2.82, 0, 0], [0, -0.43, 0], [0, 0, -0.43]]}]}, "structure": {"cell": {"a": 11.683}, "sites": [["Cs", "8c", 0.25, 0.25, 0.25], ["Te", "4a", 0, 0, 0], ["I", "24e", 0.252, 0, 0]], "relaxed_in": "r²SCAN+rVV10", "starting_structure": "a calculated one from the Materials Project"}, "ground_state": {"method": "r²SCAN+rVV10", "program": "dft", "energy_above_hull_meV_per_atom": 0, "magnetic_order": "none"}, "notes_on_the_results": {"notes": ["Those differ slightly, which adds to the error of any difference between the runs, and can by itself fail a check.", "The field's first k-mesh was too coarse, so HSE06's response is from a finer one.", "Where the gap without exact exchange is narrow or closed, as it is here, HSE06's electronic permittivity can be far off."]}, "run_times": {"this_property": ["HSE06 single point (9 atoms, 16 k-points): 8 s on 16 vCPUs (AMD EPYC).", "HSE06 DFPT permittivity and Born charges with their ground state (9 atoms, 16 k-points, 16-point k-mesh for the field's response in a reduced basis, 2×2×2 k-mesh for the exact exchange in that response): 14 min on 32 vCPUs (AMD EPYC).", "HSE06 DFPT permittivity and Born charges with their ground state (9 atoms, 4×4×4 k-mesh, further k-points of its own for the field's response): 79 s on 32 vCPUs (AMD EPYC).", "Together these used 8.3 vCPU-hours."]}}